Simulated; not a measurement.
{"formula": "La4IrGe", "space_group": "C2/c", "property": "orbital make-up of the electronic states", "method": {"name": "r²SCAN, with Löwdin's projections of the states", "program": "our DFT code", "known_error": "In our tests on 61 crystals, our DFT code and VASP agreed within 0.05 eV on a centre and 1 point on a share nine times in ten, but another choice of orbitals often changes a share by 10 to 60% of itself, and typically moves a centre by 0.1 eV, or by 0.3 for an early metal's d and 0.7 for a metal's p."}, "notes": ["Our DFT code projects the states on free atoms' orbitals, made orthogonal by Löwdin's method, and our own script averages over energy, so counts and shares are approximate.", "The values leave out spin–orbit coupling."], "caution": "The crystal's structure or ground state is in some doubt; see the notes after the results.", "values": {"filled_shells": null, "shares_at_the_fermi_level_percent": null}, "structure": {"cell": {"a": 9.055, "b": 14.329, "c": 6.382, "beta": 119.73}, "sites": [["La", "8f", 0.1209, 0.1871, 0.0802], ["La", "8f", 0.2157, 0.4359, 0.3107], ["Ir", "4e", 0, 0.0057, 0.25], ["Ge", "4e", 0, 0.6229, 0.25]], "relaxed_in": "r²SCAN", "starting_structure": "a calculated one from the Alexandria database"}, "ground_state": {"method": "r²SCAN", "program": "our DFT code", "energy_above_hull_meV_per_atom": 95, "magnetic_order": "ferromagnetic", "kind_of_order_is_decided_in_this_method": false}, "notes_on_the_results": {"notes": ["A run for this analysis departs from the ground state's: a moment differs by 0.57 μB. So one of the two isn't converged, or they are in different states. For that reason its figures, which follow, don't count as the crystal's values. Filled states per atom, of the shells that this analysis covers, with their centre, and in brackets their mean energies around the 10% and the 90% mark: La 5d, 2.2 electrons at −1.71 eV (−4.36 to −0.25); La 4f, 0.2 electrons at −1.60 eV (−3.41 to −0.19); Ir 5d, 7.9 electrons at −2.91 eV (−3.52 to −1.84); Ge 4s, 1.4 electrons at −8.00 eV (−8.12 to −7.24); Ge 4p, 2.9 electrons at −1.82 eV (−2.73 to −0.96). Energies are from the Fermi level, and states are counted down to −12 eV, or −17 for La 5d, Ge 4s and Ge 4p. A shell may have gaps between its marks, and a little weight in a distant band can pull either one far out. The d shell of La is wide enough to take in part of its neighbours' states, so its count can be too high. The f shell of La is empty in the free atom, so what is counted in it is mixed in from other states, and depends much on the projection.", "A run for this analysis departs from the ground state's: a moment differs by 0.57 μB. So one of the two isn't converged, or they are in different states. For that reason its figures, which follow, don't count as the crystal's values. States at the Fermi level, per eV and per atom of each element: La 5d 0.739, La 4f 0.080, Ir 5d 0.193, Ge 4s 0.032 and Ge 4p 0.234. So the states there are 68% La 5d, 7% La 4f, 4% Ir 5d, 1% Ge 4s, 5% Ge 4p and 14% in other orbitals. The d shell of La is wide enough to take in part of its neighbours' states, so its share can be too high. The f shell of La is empty in the free atom, so its share depends much on the projection. All the states, of both spins, per eV and atom: 0.721 at the Fermi level. Below it they average 0.838 over 0.3 eV and 0.715 over 1.5 eV, and above it 0.857 and 1.231. Within 1.5 eV of the Fermi level, and averaged over about 0.1 eV, that density is highest (1.56) at +1.25 eV. It is lowest (0.21) at −1.20 eV.", "The remaining notes are on the crystal's structure and ground state.", "The magnetic order is undecided, since a rougher run with opposed spins, which are slight within the atomic spheres, ended near or below parallel spins and wasn't followed up. DFT often gives a metal weak moments that the real one lacks, so this one's may not be real."]}, "run_times": {"this_property": ["Our DFT code, r²SCAN single point with density of states, 4 runs (12 atoms, 12×12×12 k-mesh for the density of states, spin-polarised): from 7.3 min to 13 min (both of those: 6×6×6 k-mesh) on 16 vCPUs (Intel Xeon), summing to 42 min."]}}